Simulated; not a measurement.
{"formula": "KAsO2", "space_group": "Pbcm", "property": "band gap", "method": {"name": "HSE06, without phonons or spin–orbit coupling, but for the values that name the coupling", "program": "dft"}, "notes": ["HSE06's band edges were sought on its k-mesh, at points where the ground state's bands lie at or near their edges, and where its own levels pointed to a narrower gap. So a place that symmetry doesn't fix is usually taken from those bands, and is only rough.", "Coordinates of k are in the reciprocal axes of the conventional cell."], "values": {"band_gap_eV": 5.13, "gap_type": "indirect", "valence_top_at": "near k = (0.5, 0.01, 0.43)", "conduction_bottom_at": "zone-boundary point k = (0.5, 0, 0)", "least_direct_gap_eV": 5.21, "least_direct_gap_at": "near k = (0, 0, 0.4)", "band_gap_with_spin_orbit_eV": 5.13}, "structure": {"cell": {"a": 7.189, "b": 7.434, "c": 5.393}, "sites": [["K", "4d", 0.1351, 0.0947, 0.25], ["As", "4d", 0.3535, 0.6245, 0.25], ["O", "4c", 0.765, 0.25, 0], ["O", "4d", 0.2133, 0.4423, 0.25]], "relaxed_in": "r²SCAN", "starting_structure": "a measured one from the Crystallography Open Database"}, "ground_state": {"method": "r²SCAN", "program": "dft", "energy_above_hull_meV_per_atom": 0, "band_gap_eV": 4.25, "magnetic_order": "none"}, "notes_on_the_results": {"notes": ["Spin–orbit coupling doesn't change the gap in r²SCAN on this structure, and so is taken not to change HSE06's."], "on_the_method": {"known_error": "In our tests on crystals other than halides to which it gave 4 to 6 eV, HSE06 missed 14 measured band gaps by 0.4 eV on average, nearly always too narrow, and 28 edges of absorption by as much, either way."}}, "run_times": {"this_property": ["HSE06 single point with band energies (16 atoms, 24 k-points, bands at 7 k-points): 26 s on 16 vCPUs (AMD EPYC).", "r²SCAN+SOC single point with band energies (16 atoms, 54 k-points, with a search for the band edges over many further k-points): 14 s on 16 vCPUs (AMD EPYC).", "Together these used 11 vCPU-minutes.", "Of these, the runs added for a study of the band edges with spin–orbit coupling (methods run: r²SCAN+SOC) used 3.7 vCPU-minutes.", "A calculation may also rest on runs that weren't added for it."]}}